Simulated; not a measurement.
{"formula": "RhPdPt6", "space_group": "P4/mmm", "property": "electric field gradients and quadrupole couplings", "method": {"name": "r²SCAN", "program": "dft", "known_error": "In our tests on 74 crystals, none a known magnet or with a U, 83 quadrupole couplings lay typically 10% from the measured ones, but small ones can be far off, and in four salts with nearly degenerate d orbitals Fe's Mössbauer splittings were mostly 1.6 to 3 times too large."}, "notes": ["Spin–orbit coupling is left out, which can move the gradients at and beside Pt. In our tests it moved some heavy elements' by next to nothing, and Bi's in Bi₂Se₃ by over half.", "The gradients are those of the magnetic state, whose order, uneven filling of the orbitals or slight distortion can give a site a gradient or an asymmetry that the structure's symmetry forbids.", "The remaining notes are on the crystal's structure and ground state.", "The magnetic orders were compared without spin–orbit coupling, which is strong on Rh, and can change which is lowest.", "r²SCAN can give a metal moments that are too large, or that the real one lacks, and can choose the wrong order."], "caution": "Some of these results are doubtful; see the notes after them.", "values": {"sites": null}, "structure": {"cell": {"a": 3.922, "c": 7.859}, "sites": [["Rh", "1a", 0, 0, 0], ["Pd", "1b", 0, 0, 0.5], ["Pt", "1c", 0.5, 0.5, 0], ["Pt", "1d", 0.5, 0.5, 0.5], ["Pt", "4i", 0, 0.5, 0.247]], "relaxed_in": "r²SCAN", "starting_structure": "a calculated one from the Alexandria database"}, "ground_state": {"method": "r²SCAN", "program": "dft", "energy_above_hull_meV_per_atom": 0, "magnetic_order": "ferromagnetic"}, "notes_on_the_results": {"notes": ["The gradients are for atoms at rest. Vzz is the tensor's principal value of largest size, in 10²¹ V/m², and η its asymmetry. A site's number counts its element's sites in the structure's order. None is given as a value, since a gradient at Pt didn't settle.", "At Pt1, Vzz = −0.94 along c and η = 0. A coarser mesh of k-points changes it by 10%.", "At Pt2, Vzz = +0.51 along c and η = 0. A coarser mesh of k-points changes it by 7%.", "The gradient at Pt3 didn't settle, since its Vzz of about −0.24 changes by 0.15 on a coarser mesh of k-points.", "By Löwdin's projections, Pt1's d orbitals hold 8.90 electrons, and dxy + dx²−y² − (dxz + dyz)/2 − dz² is +0.02, with z along the axis of Vzz; Pt2's d orbitals hold 8.94 electrons, and dxy + dx²−y² − (dxz + dyz)/2 − dz² is +0.06, with z along the axis of Vzz. These counts move charge from anions to cations, so they compare only between sites with like neighbours, and to about 0.03 electron. A positive imbalance makes Vzz more positive, but uneven p orbitals, which aren't counted, often outweigh it.", "Vzz at other sites: Rh −0.92, Pd −0.83.", "At another element's site that isn't called unsure, a coarser mesh of k-points may change the gradient by up to a quarter, or by 0.04 × 10²¹ V/m² where it is small.", "The remaining notes are on the crystal's structure and ground state.", "Spin–orbit coupling takes the ground state's density of states at the Fermi level from 1.17 to 1.43 per eV per atom. So large a change may come from a sharp peak, and is then unreliable."]}, "run_times": {"this_property": ["r²SCAN single point with electric field gradients, 2 runs (8 atoms, spin-polarised, 800 eV cutoff): 57 s (1,536 k-points) and 1.9 min (3,150 k-points) on 16 vCPUs (AMD EPYC).", "r²SCAN single point (8 atoms, 810 k-points, spin-polarised): 93 s on 4 vCPUs (AMD EPYC).", "Together these used 51 vCPU-minutes."]}}